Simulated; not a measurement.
{"formula": "RbPd(SO4)2", "space_group": "P-1", "property": "band gap", "method": {"name": "HSE06, without phonons or spin–orbit coupling", "program": "dft", "known_error": "In our one test on a magnet of a 4d or 5d metal HSE06's gap was about 2 eV wider than the measured one, and in 44 magnetic insulators of 3d metals it missed by 0.7 eV on average."}, "notes": ["The least direct gap is taken within one spin.", "HSE06's band edges were sought on its k-mesh, at points where the ground state's bands lie at or near their edges, and where its own levels pointed to a narrower gap. So a place that symmetry doesn't fix is usually taken from those bands, and is only rough.", "Coordinates of k are in the reciprocal axes of the conventional cell.", "The remaining notes are on the crystal's structure and ground state.", "r²SCAN can choose the wrong magnetic order, or give one to a crystal that really has none."], "caution": "Some of these results are doubtful; see the notes after them.", "values": {"band_gap_eV": 1.19, "gap_type": "indirect", "valence_top_at": "zone-boundary point k = (0.5, 0.5, 0.5)", "conduction_bottom_at": "near k = (0.4, 0.25, −0.35)", "least_direct_gap_eV": 1.22, "least_direct_gap_at": "zone-boundary point k = (0.5, 0.5, 0.5)", "sizes_of_the_largest_moments_within_atomic_spheres_μB": {"Pd": 0.44}}, "structure": {"cell": {"a": 4.187, "b": 5.014, "c": 8.917, "alpha": 77.16, "beta": 88.89, "gamma": 74.88}, "sites": [["Rb", "1a", 0, 0, 0], ["Pd", "1g", 0, 0.5, 0.5], ["S", "2i", 0.4562, 0.6221, 0.7343], ["O", "2i", 0.2169, 0.7323, 0.5942], ["O", "2i", 0.2383, 0.5856, 0.3108], ["O", "2i", 0.3206, 0.4573, 0.8612], ["O", "2i", 0.4582, 0.1341, 0.2348]], "relaxed_in": "r²SCAN", "starting_structure": "a calculated one from the Alexandria database"}, "ground_state": {"method": "r²SCAN", "program": "dft", "energy_above_hull_meV_per_atom": 37, "band_gap_eV": 0.17, "magnetic_order": "ferromagnetic", "kind_of_order_is_decided_in_this_method": false}, "notes_on_the_results": {"notes": ["Both edges belong to the minority spin.", "HSE06 can hold up moments and open a false gap in a compound of a 4d or 5d metal that is really a metal, as many ruthenates and molybdates are.", "The remaining notes are on the crystal's structure and ground state.", "The crystal lies 37 meV per atom above another structure of this formula, one from OQMD in space group P-1 too but with its atoms arranged differently.", "The magnetic order is undecided, since the lowest states are too close to rank with confidence."]}, "run_times": {"this_property": ["HSE06 single point with band energies, 2 runs (12 atoms, 40 k-points, spin-polarised): 27 s (bands at 9 k-points) and 63 s (bands at 7 k-points) on 16 vCPUs."]}}